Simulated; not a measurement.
{"formula": "CaYSe2F", "space_group": "P4/nmm", "property": "phonon spectrum", "method": {"name": "harmonic phonons by finite displacements in r²SCAN", "program": "The DFT code for the forces and phonopy 4.13 for the interpolation, with our own scripts for the force constants and sums", "known_error": "In our tests of r²SCAN on insulators without moments, the highest optical frequency at Γ, without any longitudinal shift, was typically 1.3% from the measured one (91 crystals) and the entropy at 298 K 1.2% (62), with nine in ten within about 6 and 4%, but one soft polar mode was 30% too low."}, "notes": ["The force constants are from frozen waves at 6 distinct wavevectors, on a superlattice that is at least 8 Å across. The softest waves were calculated again with more k-points.", "The sums over the modes are given whether or not the crystal survives to each temperature, and leave out anharmonicity and thermal expansion.", "An instability between the calculated wavevectors could be missed, as could a weak one to a uniform strain.", "The Debye temperature is that of a Debye spectrum with the same mean frequency, and can lie far from the usual one, which rests on the sound waves.", "The dispersion's lines are in the reciprocal axes of the conventional cell, and run from Γ up to the wave that doubles the primitive cell. A point with * is interpolated, which is least sure for the lowest branches, and can make a real mode imaginary. On a superlattice under 10 Å across, a low mode with * can be off by half or more, as one was in our test of HfVGe. Without the LO–TO splitting, its longitudinal modes may be too low at ζ = 0, and any interpolated point is less sure."], "caution": "Some of these results are doubtful; see the notes after them.", "values": {"has_imaginary_modes": null, "highest_frequency_cm-1": 343, "optical_frequencies_at_gamma_cm-1": [8, 8, 51, 51, 63, 63, 93, 93, 101, 101, 119, 149, 162, 162, 172, 172, 182, 182, 223, 233, 237, 237, 240, 277, 305, 305, 335], "frequencies_at_zone_boundary_cm-1": {"Z": [5, 5, 9, 9, 49, 52, 52, 55, 61, 61, 101, 101, 116, 132, 136, 162, 162, 172, 172, 182, 182, 231, 237, 237, 240, 265, 270, 305, 305, 343], "X": [59, 59, 75, 75, 95, 95, 111, 111, 112, 112, 130, 130, 136, 136, 154, 154, 186, 186, 200, 200, 224, 224, 233, 233, 269, 269, 269, 269, 309, 309], "R": [59, 59, 75, 75, 94, 94, 112, 112, 112, 112, 130, 130, 136, 136, 154, 154, 186, 186, 200, 200, 225, 225, 233, 233, 269, 269, 269, 269, 309, 309], "M": [64, 64, 98, 98, 106, 106, 108, 108, 111, 111, 116, 116, 144, 144, 158, 158, 182, 182, 193, 193, 196, 196, 235, 235, 244, 244, 254, 254, 337, 337], "A": [64, 64, 101, 101, 102, 102, 110, 110, 111, 111, 115, 115, 144, 144, 158, 158, 182, 182, 193, 193, 196, 196, 235, 235, 244, 244, 254, 254, 337, 337]}, "dispersion_cm-1": {"(ζ, 0, 0)": {"ζ = 0": [0, 0, 0, 8, 8, 51, 51, 63, 63, 93, 93, 101, 101, 119, 149, 162, 162, 172, 172, 182, 182, 223, 233, 237, 237, 240, 277, 305, 305, 335], "ζ = 1/4*": [40, 44, 61, 68, 68, 72, 83, 86, 107, 111, 112, 122, 126, 139, 143, 155, 164, 173, 193, 194, 207, 215, 229, 238, 246, 254, 283, 295, 304, 312], "ζ = 1/2": [59, 59, 75, 75, 95, 95, 111, 111, 112, 112, 130, 130, 136, 136, 154, 154, 186, 186, 200, 200, 224, 224, 233, 233, 269, 269, 269, 269, 309, 309]}, "(ζ, ζ, 0)": {"ζ = 0": [0, 0, 0, 8, 8, 51, 51, 63, 63, 93, 93, 101, 101, 119, 149, 162, 162, 172, 172, 182, 182, 223, 233, 237, 237, 240, 277, 305, 305, 335], "ζ = 1/4*": [51, 66, 73, 76, 88, 88, 93, 104, 109, 113, 113, 117, 146, 148, 155, 165, 168, 186, 189, 196, 214, 214, 228, 228, 249, 252, 259, 293, 301, 324], "ζ = 1/2": [64, 64, 98, 98, 106, 106, 108, 108, 111, 111, 116, 116, 144, 144, 158, 158, 182, 182, 193, 193, 196, 196, 235, 235, 244, 244, 254, 254, 337, 337]}, "(0, 0, ζ)": {"ζ = 0": [0, 0, 0, 8, 8, 51, 51, 63, 63, 93, 93, 101, 101, 119, 149, 162, 162, 172, 172, 182, 182, 223, 233, 237, 237, 240, 277, 305, 305, 335], "ζ = 1/4*": [4, 4, 8, 8, 28, 52, 52, 62, 62, 74, 101, 101, 111, 121, 145, 162, 162, 172, 172, 182, 182, 232, 237, 237, 240, 242, 276, 305, 305, 340], "ζ = 1/2": [5, 5, 9, 9, 49, 52, 52, 55, 61, 61, 101, 101, 116, 132, 136, 162, 162, 172, 172, 182, 182, 231, 237, 237, 240, 265, 270, 305, 305, 343]}}, "density_of_states": {"bin_width_cm-1": 20, "percent_of_modes": [0, 1, 4, 10, 8, 15, 6, 7, 7, 9, 4, 9, 8, 3, 2, 4, 3, 0]}, "mean_frequency_cm-1": 166, "mean_frequency_by_element_cm-1": {"Ca": 175, "Y": 145, "Se": 127, "F": 256}, "debye_temperature_of_the_mean_frequency_K": 319, "widest_gap_cm-1": 0, "zero_point_energy_meV_per_atom": 30.9, "vibrational_free_energy_meV_per_atom": {"50 K": 30, "100 K": 26, "200 K": 6, "298 K": -24, "600 K": -161, "1000 K": -402}, "vibrational_entropy_J_per_K_mol_atoms": {"50 K": 3.9, "100 K": 12.0, "200 K": 25.3, "298 K": 34.4, "600 K": 51.3, "1000 K": 63.9}, "isochoric_heat_capacity_J_per_K_mol_atoms": {"50 K": 7.6, "100 K": 15.9, "200 K": 21.8, "298 K": 23.4, "600 K": 24.5, "1000 K": 24.8}, "isochoric_specific_heat_at_298_K_J_per_g_K": 0.383, "mean_on_site_force_constant_N_per_m": {"Ca": 81, "Y": 130, "Se": 91, "F": 78}, "rms_displacement_along_one_axis_at_298_K_Å": null, "rms_displacement_along_one_axis_at_0_K_Å": null, "rms_displacement_by_axis_at_298_K_Å": null}, "structure": {"origin_choice": 2, "cell": {"a": 4.003, "c": 14.216}, "sites": [["Ca", "2c", 0.25, 0.25, 0.0887], ["Y", "2c", 0.25, 0.25, 0.6292], ["Se", "2c", 0.25, 0.25, 0.4093], ["Se", "2c", 0.25, 0.25, 0.8124], ["F", "2a", 0.75, 0.25, 0]], "relaxed_in": "r²SCAN", "starting_structure": "a calculated one from the Alexandria database"}, "ground_state": {"method": "r²SCAN", "program": "dft", "energy_above_hull_meV_per_atom": 108, "magnetic_order": "none"}, "notes_on_the_results": {"notes": ["With so small a gap the electrons are smeared by 0.15 eV, as a metal's are, which can put some of them across it.", "The band gap in r²SCAN is too small for Born charges, so the LO–TO splitting is left out near Γ, and the top of each band of modes may be too low. So may the highest frequency, and any gap between the bands may be too wide or not be real.", "The mode of 5 cm⁻¹ at Z is within the calculation's noise of zero, and so might be imaginary.", "The zone's boundary is listed only where a wave doubles the cell. The softest mode there has 55% of its kinetic energy on Y and 45% on Se, and moves the atoms mostly perpendicular to c.", "The spectrum has no gap wider than 6 cm⁻¹.", "A mode at Γ or on the zone's boundary is too soft, beside the calculation's noise, to be sure of its frequency or that it's real, so the displacements are unsettled and may be far off, and the sums at 50 to 200 K are less sure than the rest.", "The remaining notes are on the crystal's structure and ground state.", "In r²SCAN, a gap as narrow as this crystal's is often half the real one, or less."]}, "run_times": {"this_property": ["r²SCAN single point, 2 runs (10 atoms): 27 s (256 k-points) and 57 s (784 k-points) on 4 vCPUs (Intel Xeon).", "r²SCAN single point, 36 runs: from 15 s (20 atoms, 128 k-points) to 2.7 min (20 atoms, 392 k-points) on 16 vCPUs, summing to 31 min.", "phonopy, phonon spectrum and thermal properties from given force constants (10 atoms): 2 s on 4 vCPUs (AMD EPYC).", "phonopy, phonon density of states from given force constants (10 atoms): 2 s on 4 vCPUs (AMD EPYC).", "phonopy, phonon dispersion from given force constants (10 atoms): 1 s on 4 vCPUs (AMD EPYC).", "Together these used 8.4 vCPU-hours."]}}